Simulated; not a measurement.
{"formula": "MgAgAl2", "space_group": "Cmcm", "property": "relaxed structure and formation energy", "method": {"name": "r²SCAN", "program": "dft", "known_error": "On alloys and other crystals with few anions or none in our tests, it missed measured formation enthalpies by 0.05 eV per atom and volumes by 1.5% on average. Its competing phases and elements may have used any of our builds. Put on one zero, their energies agreed within 0.13 meV per atom in nine of ten, but about one magnetic run in fifty ended in another state."}, "notes": ["A learned potential took the relaxation's first steps, and DFT finished it. No distortion of lower symmetry was looked for, except any that an order of spins or orbitals brings, so the crystal may be unstable against one.", "The hull is built from a list of measured and predicted phases of these elements, in the same method. Most of those were relaxed by a learned potential and then loosely by DFT, which in a few left the potential's cell as it was.", "In our tests the cohesive energies of 22 transition metals missed by 0.4 eV per atom on average, and a compound carries its elements' errors in proportion.", "The states at the Fermi level are averaged over about 0.1 eV.", "The formation energy is relative to hcp Mg, fcc Ag and fcc Al.", "Our list of phases has no other structure of this formula, so none was compared."], "structure": {"cell": {"a": 4.229, "b": 9.461, "c": 7.293}, "sites": [["Mg", "4c", 0, 0.0728, 0.25], ["Ag", "4c", 0, 0.7851, 0.25], ["Al", "8f", 0, 0.363, 0.0553]], "relaxed_in": "r²SCAN", "before_relaxation": {"source": "a calculated one from the Alexandria database", "space_group": "Cmcm", "cell": {"a": 4.149, "b": 9.507, "c": 7.562}, "sites": [["Mg", "4c", 0, 0.0698, 0.25], ["Ag", "4c", 0, 0.7815, 0.25], ["Al", "8f", 0, 0.362, 0.0519]]}}, "values": {"formation_energy_eV_per_atom": -0.08, "energy_above_hull_meV_per_atom": 35, "cohesive_energy_eV_per_atom": 3.02, "band_gap_eV": 0.0, "states_at_fermi_level_per_eV_per_atom": 0.28, "unenhanced_sommerfeld_coefficient_mJ_per_K2_per_mol_of_atoms": 0.66, "density_g_per_cm3": 4.24, "volume_Å3_per_atom": 18.24, "magnetic_order": "none", "dimensions_of_bonding": 3, "is_polar": false, "nearest_neighbours_Å": {"Ag–Al": 2.63, "Mg–Ag": 2.72}, "neighbours": {"Mg": "3 Ag (1 at 2.72 and 2 at 2.92 Å) and 10 Al (2 at 3.09, 4 at 3.13 and 4 at 3.23 Å)", "Ag": "6 Al (2 at 2.63 and 4 at 2.65 Å) and 3 Mg (1 at 2.72 and 2 at 2.92 Å)", "Al": "3 Ag (1 at 2.63 and 2 at 2.65 Å), 4 Al (1 at 2.72, 1 at 2.84 and 2 at 3.11 Å) and 5 Mg (1 at 3.09, 2 at 3.13 and 2 at 3.23 Å)"}, "shortest_distances_of_other_pairs_Å": {"Mg–Mg": 3.9}, "lowest_mixture_of_other_formulas": [{"formula": "MgAgAl", "space_group": "Cmcm", "share_of_atoms": 0.75, "formation_energy_eV_per_atom": -0.153, "structure_is_from": "our own calculations"}, {"formula": "Al", "share_of_atoms": 0.25}], "energy_above_that_mixture_meV_per_atom": 35}, "notes_on_the_results": {"notes": ["The relaxed crystal is itself among the listed phases, one built by analogy with a form of MgCuAl₂.", "No moments survive from a start with parallel spins."]}, "run_times": {"relaxation_and_ground_state": ["The learned potential PET-MAD, first guess at the structure, which DFT may not use (8 atoms): 11 s on 4 vCPUs (Intel Xeon).", "r²SCAN single point, 4 runs (8 atoms): from 7 s (240 k-points, light settings) to 13 s (800 k-points) on 4 vCPUs (AMD EPYC), summing to 41 s.", "r²SCAN relaxation, 2 runs (8 atoms, 6 steps): 7 s (288 k-points) and 8 s (800 k-points) on 16 vCPUs (AMD EPYC).", "r²SCAN single point with band energies (8 atoms, 400 k-points, bands at 286 k-points): 8 s on 16 vCPUs (AMD EPYC).", "Together these used 9.6 vCPU-minutes."]}}